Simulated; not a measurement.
{"formula": "ScAuSn", "space_group": "F-43m", "property": "effective masses", "method": {"name": "r²SCAN without spin–orbit coupling or phonons, as the bare bands' conductivity masses, averaged over each edge's carriers at 300 K", "program": "The DFT code and BoltzTraP2 26.3.1", "known_error": "In our tests against HSE06 with spin–orbit coupling, r²SCAN's mean masses were 8% off for the electrons of 12 semiconductors and 13% off for the holes of nine, which were mostly too light."}, "notes": ["The distance to the next band is the least at one k-point, among the states within 0.1 eV of the edge.", "Spin–orbit coupling on its heavy atoms can change the masses markedly.", "Spin–orbit coupling splits a degenerate valence top, and in our tests on nine cubic crystals made the holes' density-of-states mass 1.8 times lighter.", "The remaining notes are on the crystal's structure and ground state.", "In an intermetallic compound, boride, carbide or silicide of a transition metal, the gap in r²SCAN can be too wide as well as too narrow.", "With spin–orbit coupling a gap in r²SCAN is usually too narrow, so it needn't be nearer the real one than the gap without."], "values": {"electron_mass_mₑ": 0.54, "electron_density_of_states_mass_mₑ": 1.5, "effective_density_of_conduction_states_at_300_K_per_cm3": 4.8e+19, "conduction_bottom_at": "X", "distance_to_the_next_conduction_band_eV": 1.14, "hole_mass_mₑ": 0.5, "hole_density_of_states_mass_mₑ": 1.9, "effective_density_of_valence_states_at_300_K_per_cm3": 6.5e+19, "valence_top_at": "Γ", "distance_to_the_next_valence_band_eV": 0.0}, "structure": {"cell": {"a": 6.464}, "sites": [["Sc", "4a", 0, 0, 0], ["Au", "4c", 0.25, 0.25, 0.25], ["Sn", "4b", 0.5, 0.5, 0.5]], "relaxed_in": "r²SCAN", "starting_structure": "a measured one from the Crystallography Open Database"}, "ground_state": {"method": "r²SCAN", "program": "dft", "energy_above_hull_meV_per_atom": 0, "magnetic_order": "none"}, "notes_on_the_results": {"notes": ["Three bands meet at the valence top."]}, "run_times": {"this_property": ["r²SCAN single point with band energies, 6 runs (3 atoms, 7×7×7 k-mesh): from 2 s (bands at 35 k-points) to 6 s (bands at 320 k-points) on 4 vCPUs (AMD EPYC), summing to 28 s.", "BoltzTraP2, band interpolation and Boltzmann transport (3 atoms, 4 bands, 548 irreducible k-points): 28 s on 4 vCPUs (Intel Xeon).", "Together these used 3.7 vCPU-minutes."]}}